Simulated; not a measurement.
{"formula": "Ca3Pt2Zn2P4", "space_group": "P-3m1", "property": "orbital make-up of the electronic states", "method": {"name": "r²SCAN, with Löwdin's projections of the states", "program": "our DFT code", "known_error": "In our tests on 61 crystals, our DFT code and VASP agreed within 0.05 eV on a centre and 1 point on a share nine times in ten, but another choice of orbitals often changes a share by 10 to 60% of itself, and typically moves a centre by 0.1 eV, or by 0.3 for an early metal's d and 0.7 for a metal's p."}, "notes": ["Our DFT code projects the states on free atoms' orbitals, made orthogonal by Löwdin's method, and our own script averages over energy, so counts and shares are approximate.", "A shell's centre is the mean energy of the middle 80% of its filled states, over all its element's atoms, and its marks are the means around their 10% and 90% points. Its count includes its share of the bonds, so a formally empty shell has one too.", "In our tests against measurement (in arXiv:1505.05245 and arXiv:2007.11150), r²SCAN put the d states of Zn and Cd 1.6 to 3.2 eV too high.", "Energies are from the Fermi level, and states are counted down to −12 eV, or −17 for Zn 3d and P 3p. A shell may have gaps between its marks, so its centre is a mean and needn't be a level. Weight in a distant band can pull a mark far out, and the centre too.", "Densities of states are of both spins, and are converged to about 5%, except beside narrow peaks and in dips. Those at the Fermi level are averaged over about 0.1 eV, so beside a steep edge they take in its tail.", "The rest of the states lies in shells that aren't named, such as most elements' outer s, or in no orbital, as between the atoms. Most metals' empty p shells aren't projected on, so their neighbours' counts and shares take in part of that weight.", "The empty d shell of Ca is projected on for the shares, and not for the counts.", "The d shell of Ca is wide enough to take in part of the neighbours' states, so its weight at the Fermi level can be too high.", "These states are calculated without spin–orbit coupling, which would split Pt 5d."], "values": {"filled_shells": {"Pt 5d": {"electrons_per_atom": 9.1, "centre_eV": -3.64, "lower_mark_eV": -5.8, "upper_mark_eV": -1.4}, "Zn 3d": {"electrons_per_atom": 10.0, "centre_eV": -7.33, "lower_mark_eV": -7.6, "upper_mark_eV": -6.9}, "P 3p": {"electrons_per_atom": 4.5, "centre_eV": -3.2, "lower_mark_eV": -6.2, "upper_mark_eV": -0.7}}, "states_at_the_fermi_level_per_eV_per_atom": 0.23, "mean_states_per_eV_per_atom_in_ranges_from_the_fermi_level": {"−1.5 to 0 eV": 0.49, "−0.3 to 0 eV": 0.3, "0 to 0.3 eV": 0.19, "0 to 1.5 eV": 0.14}, "shares_at_the_fermi_level_percent": {"P 3p": 42, "Pt 5d": 33, "Ca 3d": 15, "the rest": 10}, "states_at_the_fermi_level_per_eV_per_atom_of_its_element": {"Ca 3d": 0.13, "Pt 5d": 0.42, "Zn 3d": 0.001, "P 3p": 0.27}}, "structure": {"cell": {"a": 4.026, "c": 15.33}, "sites": [["Ca", "1a", 0, 0, 0], ["Ca", "2c", 0, 0, 0.2773], ["Pt", "2d", "1/3", "2/3", 0.1372], ["Zn", "2d", "1/3", "2/3", 0.5591], ["P", "2d", "1/3", "2/3", 0.3953], ["P", "2d", "1/3", "2/3", 0.8587]], "relaxed_in": "r²SCAN", "starting_structure": "a calculated one, made by putting other elements into a structure from the Materials Project or the Crystallography Open Database and relaxing it with the learned potential PET-OMat"}, "ground_state": {"method": "r²SCAN", "program": "our DFT code", "energy_above_hull_meV_per_atom": 23, "magnetic_order": "none"}, "notes_on_the_results": {"notes": ["Within 1.5 eV of the Fermi level the density of states, per eV and atom and averaged over about 0.1 eV, is highest (0.77) at the lower end of that range. Within 1.5 eV of the Fermi level it is lowest (0.073) at +1.00 eV."]}, "run_times": {"this_property": ["Our DFT code, r²SCAN single point with density of states, 2 runs (11 atoms, 300 k-points, 1,805-point k-mesh for the density of states): 18 to 20 s each on 16 vCPUs (AMD EPYC).", "Of these, the runs added for the analysis of the shells (methods run: r²SCAN) used 5.3 vCPU-minutes.", "Of these, the runs added for the analysis of the Fermi level (methods run: r²SCAN) used 4.8 vCPU-minutes.", "A calculation may also rest on runs that weren't added for it."]}}